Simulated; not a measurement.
{"material": "CaZrO₃/PbTiO₃ on CaZrO₃(001)", "family": "junctions of perovskite oxides", "design": {"substrate": "CaZrO3", "face": "001", "first": "CaZrO3", "second": "PbTiO3"}, "junction": "CaZrO₃/PbTiO₃ on CaZrO₃(001)", "structure": "perovskite", "substrate": "CaZrO₃", "face": "(001)", "method": {"program": "dft", "version": "0.2.0 for most permittivities and relaxations of superlattices", "settings": "PAW at 520 eV. Each layer is relaxed in r²SCAN as a strained bulk crystal. Its band edges are those of a dielectric-dependent hybrid, which is PBE0 with its share of exact exchange set once to the inverse of the layer's electronic permittivity in r²SCAN. r²SCAN adds the shifts from a finer k-mesh and from spin–orbit coupling. The potentials at the atoms of an r²SCAN superlattice line up the two layers, whose middles are held while the interfaces relax, and the barriers are the mean of its two interfaces'."}, "check_against_measurements": {"summary": "The barrier for holes was compared with five measured junctions (Schafranek et al., 2011; Treske et al., 2015; Baniecki et al., 2017; Kim et al., 2019; Hoffmann et al., 2026), which are too few for a verdict. Two of the five are photoemission values that their authors think 0.3 and 0.4 eV too small, and two more junctions were left out since laboratories disagree. Its mean error was 0.58 eV in a value, more than the measured values' mean size of 0.34 eV, and 0.43 eV in a change between two junctions, which beats predicting no change (0.73 eV) only through one of the five. Two barriers calculated as 1.1 eV were measured as 0.16 and 0.30 eV, and one calculated as −0.54 eV as 0.15 eV. HSE06, which hadn't been chosen beforehand, did better on the same five, with 0.37 eV in a value and 0.16 eV in a change. The barrier for electrons did worse than predicting no change, with a mean error of 1.2 eV on six junctions, whose values were derived from valence offsets and gaps, or from tunnelling fits that their authors call underestimates (Kim et al., 2017 and 2019; Cho et al., 2021). Alloys and the gaps are unchecked.", "properties": {"barrier for holes": {"bar": "missed, with too few cases, an error in a change of 0.43 eV, against a bar of 0.35 and 0.73 for predicting no change, and an error in a value of 0.58 eV, against a bar of 0.17", "least_change_taken_as_resolved": "0.75 eV"}}, "failed": {"barrier for electrons": "an error in a change of 0.83 eV, against a bar of 0.13 and 0.27 for predicting no change"}}, "warnings": "An alloy is one small ordered cell, the interfaces are undoped, and the atoms don't vibrate. Whether a layer could be grown, or would relax its strain, separate or take another structure, is untested. Each bulk layer keeps a centre of inversion, so a ferroelectric is calculated unpolarised. The superlattice's free planes can polarise. In five junctions with a titanate, barring their moves in the plane changed the r²SCAN line-up by up to 0.05 eV. Relaxed in the DFT code's r²SCAN, eleven alloys' lattice constants lay from 0.1% below to 0.8% above the interpolated ones, so an alloy's strains can be out by that much. Two B cations in equal amounts are in rock-salt order, whose gap may be far from a random alloy's. The layers share an AO plane at one interface and a BO₂ plane at the other, and the barriers are the mean of the two. Those planes leave no charge even where the cations' valences differ, so any electron gas is left out.", "definitions": "The barrier for electrons is the second layer's conduction edge less the first's, and that for holes is the first's valence edge less the second's. Of the four methods, the last is the result, and the only one that the check against measurements speaks of. The substrate only sets the lattice in the plane. Strain is positive under tension, against a lattice that in an alloy is interpolated linearly between calculated ones.", "barriers_from_the_first_layer_into_the_second_eV": {"r²SCAN": {"electrons": -1.979, "holes": -0.788}, "HSE06": {"electrons": -1.888, "holes": -1.122}, "dielectric-dependent hybrid": {"electrons": -2.248, "holes": -1.556}, "that hybrid with spin–orbit coupling": {"electrons": -2.281, "holes": -1.537}}, "calculated_alignment": "straddling (type I)", "layers": [{"material": "CaZrO₃", "is_an_ordered_model_of_an_alloy": false, "strains_along_the_cell_vectors_in_the_plane_percent": [0.0, 0.0], "principal_strains_in_the_plane_percent": [-0.0, -0.0], "strain_along_the_growth_percent": -0.02, "mean_bonds_A": {"Zr–O": 2.099}, "mean_B_O_B_angles_degrees": {"in the plane": 146.1, "across the plane": 144.3}, "electronic_permittivity_r2scan": 4.26, "share_of_exact_exchange": 0.235, "orbitals_of_the_edges_r2scan": {"valence": {"O 2p": 0.99, "Zr 4p": 0.01}, "conduction": {"O 2p": 0.031, "Zr 4d": 0.968}}, "gap_eV": {"r²SCAN": 4.497, "HSE06": 5.56, "dielectric-dependent hybrid": 6.168, "that hybrid with spin–orbit coupling": 6.155}, "structure_before_relaxing_A": {"symbols": ["O", "O", "O", "O", "O", "O", "O", "O", "O", "O", "O", "O", "Zr", "Zr", "Zr", "Zr", "Ca", "Ca", "Ca", "Ca"], "cell": [[5.671, 0.0, 0.0], [0.0, 5.671, 0.0], [0.0, 0.0, 8.02]], "positions": [[1.275975, 1.559525, -0.2005], [4.111475, 1.275975, 0.2005], [1.559525, 4.395025, -0.2005], [4.395025, 4.111475, 0.2005], [0.28355, 0.0, 2.005], [2.55195, 2.8355, 2.005], [1.275975, 1.559525, 4.2105], [4.111475, 1.275975, 3.8095], [1.559525, 4.395025, 4.2105], [4.395025, 4.111475, 3.8095], [-0.28355, 0.0, 6.015], [3.11905, 2.8355, 6.015], [0.0, 0.0, 0.0], [2.8355, 2.8355, 0.0], [0.0, 0.0, 4.01], [2.8355, 2.8355, 4.01], [2.8355, 0.0, 2.005], [0.0, 2.8355, 2.005], [2.8355, 0.0, 6.015], [0.0, 2.8355, 6.015]]}, "structure_after_relaxing_A": {"symbols": ["O", "O", "O", "O", "O", "O", "O", "O", "O", "O", "O", "O", "Zr", "Zr", "Zr", "Zr", "Ca", "Ca", "Ca", "Ca"], "cell": [[5.671, 0.0, 0.0], [0.0, 5.671, 0.0], [0.0, 0.0, 8.018091]], "positions": [[1.128148, 1.7058, 7.564826], [3.963648, 1.1297, 0.453265], [1.707352, 4.5413, 7.564826], [4.542852, 3.9652, 0.453265], [0.603674, 0.229431, 2.004523], [2.231826, 3.064931, 2.004523], [1.128148, 1.7058, 4.46231], [3.963648, 1.1297, 3.555781], [1.707352, 4.5413, 4.46231], [4.542852, 3.9652, 3.555781], [5.067326, -0.229431, 6.013568], [3.439174, 2.606069, 6.013568], [0.0, 0.0, -0.0], [2.8355, 2.8355, -0.0], [0.0, 0.0, 4.009045], [2.8355, 2.8355, 4.009045], [2.89674, -0.261351, 2.004523], [-0.06124, 2.574149, 2.004523], [2.77426, 0.261351, 6.013568], [0.06124, 3.096851, 6.013568]]}}, {"material": "PbTiO₃", "is_an_ordered_model_of_an_alloy": false, "strains_along_the_cell_vectors_in_the_plane_percent": [1.92, 1.92], "principal_strains_in_the_plane_percent": [1.92, 1.92], "strain_along_the_growth_percent": -1.59, "mean_bonds_A": {"Ti–O": 1.987}, "mean_B_O_B_angles_degrees": {"in the plane": 173.0, "across the plane": 170.7}, "electronic_permittivity_r2scan": 7.63, "share_of_exact_exchange": 0.131, "orbitals_of_the_edges_r2scan": {"valence": {"O 2p": 0.741, "Pb 6s": 0.257}, "conduction": {"Ti 3d": 0.997}}, "gap_eV": {"r²SCAN": 1.731, "HSE06": 2.551, "dielectric-dependent hybrid": 2.365, "that hybrid with spin–orbit coupling": 2.338}, "structure_before_relaxing_A": {"symbols": ["O", "O", "O", "O", "O", "O", "O", "O", "O", "O", "O", "O", "Ti", "Ti", "Ti", "Ti", "Pb", "Pb", "Pb", "Pb"], "cell": [[5.671, 0.0, 0.0], [0.0, 5.671, 0.0], [0.0, 0.0, 7.779578]], "positions": [[1.275975, 1.559525, -0.194482], [4.111475, 1.275975, 0.194482], [1.559525, 4.395025, -0.194482], [4.395025, 4.111475, 0.194482], [0.283561, 0.0, 1.944894], [2.551939, 2.8355, 1.944894], [1.275975, 1.559525, 4.084271], [4.111475, 1.275975, 3.695307], [1.559525, 4.395025, 4.084271], [4.395025, 4.111475, 3.695307], [-0.283561, 0.0, 5.834683], [3.119061, 2.8355, 5.834683], [0.0, 0.0, 0.0], [2.8355, 2.8355, 0.0], [0.0, 0.0, 3.889789], [2.8355, 2.8355, 3.889789], [2.8355, 0.0, 1.944894], [0.0, 2.8355, 1.944894], [2.8355, 0.0, 5.834683], [0.0, 2.8355, 5.834683]]}, "structure_after_relaxing_A": {"symbols": ["O", "O", "O", "O", "O", "O", "O", "O", "O", "O", "O", "O", "Ti", "Ti", "Ti", "Ti", "Pb", "Pb", "Pb", "Pb"], "cell": [[5.671, 0.0, 0.0], [0.0, 5.671, 0.0], [0.0, 0.0, 7.74367]], "positions": [[1.417441, 1.417946, 7.621348], [4.252941, 1.417554, 0.122322], [1.418059, 4.253446, 7.621348], [4.253559, 4.253054, 0.122322], [0.157877, -0.000521, 1.935917], [2.677623, 2.834979, 1.935917], [1.417441, 1.417946, 3.994156], [4.252941, 1.417554, 3.749513], [1.418059, 4.253446, 3.994156], [4.253559, 4.253054, 3.749513], [5.513123, 0.000521, 5.807752], [2.993377, 2.836021, 5.807752], [-0.0, 0.0, 0.0], [2.8355, 2.8355, 0.0], [-0.0, 0.0, 3.871835], [2.8355, 2.8355, 3.871835], [2.861818, 0.001584, 1.935917], [-0.026318, 2.837084, 1.935917], [2.809182, -0.001584, 5.807752], [0.026318, 2.833916, 5.807752]]}}], "superlattice": {"thicknesses_A": {"CaZrO₃": 22.0, "PbTiO₃": 25.2}, "atoms_held": [1, 3, 6, 8, 11, 14, 17, 20, 23, 26, 29, 31, 34, 36, 39, 42, 45, 48, 51, 53, 56, 59, 63, 66, 70, 73, 76, 79, 82, 85, 89, 92, 95, 98, 102, 105, 108, 111, 115, 118], "structure_before_relaxing_A": {"symbols": ["O", "O", "O", "O", "O", "O", "O", "O", "O", "O", "O", "O", "O", "O", "O", "O", "O", "O", "O", "O", "O", "O", "O", "O", "O", "O", "O", "O", "O", "O", "O", "O", "O", "Zr", "Zr", "Zr", "Zr", "Zr", "Zr", "Zr", "Zr", "Zr", "Zr", "Zr", "Ca", "Ca", "Ca", "Ca", "Ca", "Ca", "Ca", "Ca", "Ca", "Ca", "Ca", "O", "O", "O", "O", "O", "O", "O", "O", "O", "O", "O", "O", "O", "O", "O", "O", "O", "O", "O", "O", "O", "O", "O", "O", "O", "O", "O", "O", "O", "O", "O", "O", "O", "O", "O", "O", "O", "O", "O", "Ti", "Ti", "Ti", "Ti", "Ti", "Ti", "Ti", "Ti", "Ti", "Ti", "Ti", "Ti", "Ti", "Pb", "Pb", "Pb", "Pb", "Pb", "Pb", "Pb", "Pb", "Pb", "Pb", "Pb", "Pb", "Pb"], "cell": [[5.671, 0.0, 0.0], [0.0, 5.671, 0.0], [0.0, 0.0, 47.216678]], "positions": [[1.128148, 1.7058, 46.763413], [1.128148, 1.7058, 7.564826], [1.128148, 1.7058, 15.582917], [3.963648, 1.1297, 8.471356], [3.963648, 1.1297, 16.489447], [1.707352, 4.5413, 46.763413], [1.707352, 4.5413, 7.564826], [1.707352, 4.5413, 15.582917], [4.542852, 3.9652, 8.471356], [4.542852, 3.9652, 16.489447], [0.603674, 0.229431, 2.004523], [0.603674, 0.229431, 10.022614], [0.603674, 0.229431, 18.040705], [2.231826, 3.064931, 2.004523], [2.231826, 3.064931, 10.022614], [2.231826, 3.064931, 18.040705], [1.128148, 1.7058, 4.46231], [1.128148, 1.7058, 12.480401], [1.128148, 1.7058, 20.498492], [3.963648, 1.1297, 3.555781], [3.963648, 1.1297, 11.573872], [3.963648, 1.1297, 19.591963], [1.707352, 4.5413, 4.46231], [1.707352, 4.5413, 12.480401], [1.707352, 4.5413, 20.498492], [4.542852, 3.9652, 3.555781], [4.542852, 3.9652, 11.573872], [4.542852, 3.9652, 19.591963], [5.067326, 5.441569, 6.013568], [5.067326, 5.441569, 14.031659], [3.439174, 2.606069, 6.013568], [3.439174, 2.606069, 14.031659], [3.439174, 2.606069, 22.04975], [0.0, 0.0, 0.0], [0.0, 0.0, 8.018091], [0.0, 0.0, 16.036182], [2.8355, 2.8355, 8.018091], [2.8355, 2.8355, 16.036182], [0.0, 0.0, 4.009045], [0.0, 0.0, 12.027136], [0.0, 0.0, 20.045227], [2.8355, 2.8355, 4.009045], [2.8355, 2.8355, 12.027136], [2.8355, 2.8355, 20.045227], [2.89674, 5.409649, 2.004523], [2.89674, 5.409649, 10.022614], [2.89674, 5.409649, 18.040705], [5.60976, 2.574149, 2.004523], [5.60976, 2.574149, 10.022614], [5.60976, 2.574149, 18.040705], [2.77426, 0.261351, 6.013568], [2.77426, 0.261351, 14.031659], [0.06124, 3.096851, 6.013568], [0.06124, 3.096851, 14.031659], [0.06124, 3.096851, 22.04975], [1.417441, 1.417946, 23.863346], [1.417441, 1.417946, 31.607016], [1.417441, 1.417946, 39.350686], [4.252941, 1.417554, 24.10799], [4.252941, 1.417554, 31.85166], [4.252941, 1.417554, 39.59533], [4.252941, 1.417554, 0.122322], [1.418059, 4.253446, 23.863346], [1.418059, 4.253446, 31.607016], [1.418059, 4.253446, 39.350686], [4.253559, 4.253054, 24.10799], [4.253559, 4.253054, 31.85166], [4.253559, 4.253054, 39.59533], [4.253559, 4.253054, 0.122322], [0.157877, 5.670479, 25.921585], [0.157877, 5.670479, 33.665255], [0.157877, 5.670479, 41.408925], [2.677623, 2.834979, 25.921585], [2.677623, 2.834979, 33.665255], [2.677623, 2.834979, 41.408925], [1.417441, 1.417946, 27.979824], [1.417441, 1.417946, 35.723494], [1.417441, 1.417946, 43.467164], [4.252941, 1.417554, 27.735181], [4.252941, 1.417554, 35.478851], [4.252941, 1.417554, 43.222521], [1.418059, 4.253446, 27.979824], [1.418059, 4.253446, 35.723494], [1.418059, 4.253446, 43.467164], [4.253559, 4.253054, 27.735181], [4.253559, 4.253054, 35.478851], [4.253559, 4.253054, 43.222521], [5.513123, 0.000521, 22.04975], [5.513123, 0.000521, 29.79342], [5.513123, 0.000521, 37.53709], [5.513123, 0.000521, 45.28076], [2.993377, 2.836021, 29.79342], [2.993377, 2.836021, 37.53709], [2.993377, 2.836021, 45.28076], [0.0, 0.0, 23.985668], [0.0, 0.0, 31.729338], [0.0, 0.0, 39.473008], [2.8355, 2.8355, 23.985668], [2.8355, 2.8355, 31.729338], [2.8355, 2.8355, 39.473008], [2.8355, 2.8355, 0.0], [0.0, 0.0, 27.857503], [0.0, 0.0, 35.601173], [0.0, 0.0, 43.344843], [2.8355, 2.8355, 27.857503], [2.8355, 2.8355, 35.601173], [2.8355, 2.8355, 43.344843], [2.861818, 0.001584, 25.921585], [2.861818, 0.001584, 33.665255], [2.861818, 0.001584, 41.408925], [5.644682, 2.837084, 25.921585], [5.644682, 2.837084, 33.665255], [5.644682, 2.837084, 41.408925], [2.809182, 5.669416, 22.04975], [2.809182, 5.669416, 29.79342], [2.809182, 5.669416, 37.53709], [2.809182, 5.669416, 45.28076], [0.026318, 2.833916, 29.79342], [0.026318, 2.833916, 37.53709], [0.026318, 2.833916, 45.28076]]}, "structure_after_relaxing_A": {"symbols": ["O", "O", "O", "O", "O", "O", "O", "O", "O", "O", "O", "O", "O", "O", "O", "O", "O", "O", "O", "O", "O", "O", "O", "O", "O", "O", "O", "O", "O", "O", "O", "O", "O", "Zr", "Zr", "Zr", "Zr", "Zr", "Zr", "Zr", "Zr", "Zr", "Zr", "Zr", "Ca", "Ca", "Ca", "Ca", "Ca", "Ca", "Ca", "Ca", "Ca", "Ca", "Ca", "O", "O", "O", "O", "O", "O", "O", "O", "O", "O", "O", "O", "O", "O", "O", "O", "O", "O", "O", "O", "O", "O", "O", "O", "O", "O", "O", "O", "O", "O", "O", "O", "O", "O", "O", "O", "O", "O", "O", "Ti", "Ti", "Ti", "Ti", "Ti", "Ti", "Ti", "Ti", "Ti", "Ti", "Ti", "Ti", "Ti", "Pb", "Pb", "Pb", "Pb", "Pb", "Pb", "Pb", "Pb", "Pb", "Pb", "Pb", "Pb", "Pb"], "cell": [[5.671, 0.0, 0.0], [0.0, 5.671, 0.0], [0.0, 0.0, 47.216678]], "positions": [[1.230429, 1.727863, 47.108904], [1.128148, 1.7058, 7.564826], [1.132355, 1.694518, 15.54298], [3.963648, 1.1297, 8.471356], [3.950247, 1.128336, 16.478804], [1.683464, 4.475393, 47.12868], [1.707352, 4.5413, 7.564826], [1.692586, 4.535921, 15.583875], [4.542852, 3.9652, 8.471356], [4.527673, 3.974159, 16.498582], [0.543466, 0.228911, 2.062299], [0.603674, 0.229431, 10.022614], [0.588753, 0.283223, 18.017996], [2.310553, 2.998575, 2.006011], [2.231826, 3.064931, 10.022614], [2.213344, 3.023423, 18.01698], [1.135288, 1.674981, 4.491867], [1.128148, 1.7058, 12.480401], [0.986325, 1.855487, 20.460243], [3.915288, 1.071083, 3.586219], [3.963648, 1.1297, 11.573872], [3.975643, 1.199898, 19.588101], [1.69033, 4.505951, 4.455676], [1.707352, 4.5413, 12.480401], [1.788934, 4.662134, 20.181636], [4.56949, 3.913889, 3.58494], [4.542852, 3.9652, 11.573872], [4.488822, 4.039295, 19.613319], [5.04573, 5.425555, 6.030919], [5.067326, 5.441569, 14.031659], [3.45193, 2.592731, 6.020849], [3.439174, 2.606069, 14.031659], [3.219235, 2.976345, 22.080864], [-0.003171, -0.079626, 0.111616], [0.0, 0.0, 8.018091], [-0.011959, 0.013363, 16.025073], [2.8355, 2.8355, 8.018091], [2.826837, 2.831889, 16.022947], [-0.032279, -0.004313, 4.04979], [0.0, 0.0, 12.027136], [0.001392, 0.005968, 19.98509], [2.852243, 2.818637, 4.039717], [2.8355, 2.8355, 12.027136], [2.75175, 2.801387, 20.004249], [2.846057, 5.3995, 1.958843], [2.89674, 5.409649, 10.022614], [2.878036, 5.393091, 18.053042], [5.611939, 2.592076, 1.955169], [5.60976, 2.574149, 10.022614], [5.568181, 2.603921, 18.078752], [2.756085, 0.254749, 6.004311], [2.77426, 0.261351, 14.031659], [0.069421, 3.09255, 6.013689], [0.06124, 3.096851, 14.031659], [-0.099493, 2.930088, 22.280817], [1.443915, 1.510124, 23.761389], [1.417441, 1.417946, 31.607016], [1.416403, 1.510802, 39.358813], [4.364275, 1.459385, 24.010138], [4.252941, 1.417554, 31.85166], [4.254711, 1.486138, 39.567941], [4.017399, 1.330116, 0.439258], [1.531599, 4.272741, 23.869874], [1.418059, 4.253446, 31.607016], [1.420768, 4.347964, 39.358502], [4.371171, 4.259313, 24.172133], [4.253559, 4.253054, 31.85166], [4.258558, 4.323416, 39.567526], [4.373977, 4.077076, 0.45782], [0.244513, 5.722846, 25.926946], [0.157877, 5.670479, 33.665255], [0.148403, 5.809171, 41.40579], [2.873733, 2.799269, 25.916681], [2.677623, 2.834979, 33.665255], [2.696829, 2.976875, 41.412158], [1.511655, 1.411668, 27.971656], [1.417441, 1.417946, 35.723494], [1.415554, 1.54472, 43.451571], [4.341294, 1.426159, 27.804715], [4.252941, 1.417554, 35.478851], [4.274422, 1.521833, 43.227588], [1.533683, 4.264633, 27.908574], [1.418059, 4.253446, 35.723494], [1.429799, 4.375302, 43.464286], [4.355643, 4.251003, 27.762223], [4.253559, 4.253054, 35.478851], [4.25308, 4.350924, 43.23723], [5.53384, -0.231188, 22.083094], [5.648253, -0.023698, 29.791921], [5.513123, 0.000521, 37.53709], [5.499619, 0.165805, 45.250101], [3.041742, 2.852267, 29.797406], [2.993377, 2.836021, 37.53709], [3.033701, 2.958208, 45.310935], [-0.149805, 0.010269, 23.971751], [0.0, 0.0, 31.729338], [-0.015576, -0.135448, 39.462869], [2.725311, 2.814161, 23.943402], [2.8355, 2.8355, 31.729338], [2.855603, 2.696744, 39.480446], [2.766375, 2.749084, 0.169031], [-0.149413, 0.008808, 27.844801], [0.0, 0.0, 35.601173], [-0.022662, -0.137231, 43.33153], [2.696215, 2.811345, 27.859439], [2.8355, 2.8355, 35.601173], [2.866251, 2.688025, 43.391415], [2.605724, -0.075047, 25.964648], [2.861818, 0.001584, 33.665255], [2.806699, -0.275609, 41.399583], [5.404909, 2.828982, 25.938123], [5.644682, 2.837084, 33.665255], [5.711801, 2.574779, 41.394069], [2.727599, 5.592952, 22.111863], [2.62631, 5.659805, 29.8215], [2.809182, 5.669416, 37.53709], [2.797925, 5.418101, 45.245662], [-0.155467, 2.850358, 29.806506], [0.026318, 2.833916, 37.53709], [0.01637, 2.634054, 45.217211]]}}, "run_times": ["r²SCAN relaxation of a strained layer in the DFT code, 4 runs (20 atoms): 23 to 152 s each on 16 vCPUs (AMD EPYC, Intel Xeon).", "r²SCAN bands and permittivity of a strained layer in the DFT code, 2 runs (20 atoms): 131 to 305 s each on 16 vCPUs (Intel Xeon).", "r²SCAN, HSE06, dielectric-dependent hybrid and spin–orbit levels of a strained layer in the DFT code, 2 runs (20 atoms): 105 to 154 s each on 16 vCPUs (AMD EPYC).", "r²SCAN relaxation of the superlattice (120 atoms): 635 s on 16 vCPUs (Intel Xeon)."]}